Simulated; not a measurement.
{"formula": "CaThSi2O7", "space_group": "C2", "property": "electric field gradients and quadrupole couplings", "method": {"name": "r²SCAN", "program": "dft", "known_error": "In our tests on 74 crystals, 83 quadrupole couplings of various elements lay typically 10% from the measured ones, and within 25% four times in five, though small ones can be far off."}, "notes": ["The gradients are for atoms at rest. Vzz is the tensor's principal value of largest size. A coupling is the size of eQVzz/h, for the isotope's tabulated quadrupole moment Q (Stone, IAEA, INDC(NDS)-0833, 2021). A site's number counts its element's sites in the structure's order.", "Spin–orbit coupling is left out, which can move the gradients at and beside Th. In our tests it moved some heavy elements' by next to nothing, and Bi's in Bi₂Se₃ by over half.", "We haven't compared a gradient at Th with measurement, so the known error doesn't cover it.", "The remaining notes are on the crystal's structure and ground state.", "The gap in r²SCAN is typically 20 to 30% too narrow, by our tests."], "structure": {"cell": {"a": 7.049, "b": 9.202, "c": 4.781, "beta": 101.44}, "sites": [["Ca", "2a", 0, 0, 0], ["Th", "2a", 0, 0.6111, 0], ["Si", "4c", 0.2144, 0.3033, 0.4159], ["O", "2b", 0, 0.3031, 0.5], ["O", "4c", 0.1279, 0.8023, 0.2861], ["O", "4c", 0.2297, 0.4491, 0.228], ["O", "4c", 0.24, 0.1581, 0.2308]], "relaxed_in": "r²SCAN", "starting_structure": "a calculated one from the Alexandria database"}, "values": {"sites": {"Ca": {"Vzz_1e21_V_per_m2": 2.93, "asymmetry": 0.51, "isotope": "43Ca", "quadrupole_coupling_size_MHz": 2.89, "highest_NQR_line_MHz": 0.602}, "Th": {"Vzz_1e21_V_per_m2": 49.7, "asymmetry": 0.63, "isotope": "229Th", "quadrupole_coupling_size_MHz": 3735, "highest_NQR_line_MHz": 1051}, "Si": {"Vzz_1e21_V_per_m2": 2.05, "asymmetry": 0.23}, "O1": {"Vzz_1e21_V_per_m2": 9.34, "asymmetry": 0.12, "Vzz_axis": "towards a neighbouring Si", "isotope": "17O", "quadrupole_coupling_size_MHz": 5.78, "highest_NQR_line_MHz": 1.73}, "O2": {"Vzz_1e21_V_per_m2": 5.15, "asymmetry": 0.45, "Vzz_axis": "towards a neighbouring Si", "isotope": "17O", "quadrupole_coupling_size_MHz": 3.18, "highest_NQR_line_MHz": 0.921}, "O3": {"Vzz_1e21_V_per_m2": 4.85, "asymmetry": 0.14, "Vzz_axis": "towards a neighbouring Si", "isotope": "17O", "quadrupole_coupling_size_MHz": 3.0, "highest_NQR_line_MHz": 0.896}, "O4": {"Vzz_1e21_V_per_m2": 4.73, "asymmetry": 0.25, "Vzz_axis": "towards a neighbouring Si", "isotope": "17O", "quadrupole_coupling_size_MHz": 2.93, "highest_NQR_line_MHz": 0.868}}}, "ground_state": {"method": "r²SCAN", "program": "dft", "energy_above_hull_meV_per_atom": 46, "magnetic_order": "none"}, "notes_on_the_results": {"notes": ["By Löwdin's projections, O1's p orbital along the axis of Vzz holds 1.59 electrons, and the two across it 1.82 each on average; O2's p orbital along the axis of Vzz holds 1.61 electrons, and the two across it 1.74 each on average; O3's p orbital along the axis of Vzz holds 1.61 electrons, and the two across it 1.74 each on average. These counts move charge from anions to cations, so they compare only between sites with like neighbours, and to about 0.03 electron. In our tests such counts followed large changes of a gradient, but not always those of about 10%."]}, "run_times": {"this_property": ["r²SCAN single point with electric field gradients (11 atoms, 288 k-points): 43 s on 4 vCPUs (Intel Xeon).", "r²SCAN single point (11 atoms, 288 k-points): 34 s on 4 vCPUs (Intel Xeon).", "Together these used 5.1 vCPU-minutes."]}}